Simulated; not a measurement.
{"formula": "Mg7Sn", "space_group": "I4/mmm", "property": "relaxed structure and formation energy", "method": {"name": "r²SCAN", "program": "dft", "known_error": "On alloys and other crystals with few anions or none in our tests, it missed measured formation enthalpies by 0.05 eV per atom and volumes by 1.5% on average. Its competing phases and elements may have used any of our builds. Put on one zero, their energies agreed within 0.13 meV per atom in nine of ten, but about one magnetic run in fifty ended in another state."}, "notes": ["A learned potential took the relaxation's first steps, and DFT finished it. No distortion of lower symmetry was looked for, except any that an order of spins or orbitals brings, so the crystal may be unstable against one.", "The values with spin–orbit coupling rest on a further run, with no atom moved. All the others leave it out.", "The hull is built from a list of measured and predicted phases of these elements, in the same method. Most of those were relaxed by a learned potential and then loosely by DFT, which in a few left the potential's cell as it was.", "The states at the Fermi level are averaged over about 0.1 eV.", "A label such as Mg1 counts that element's sites, in the structure's order.", "The formation energy is relative to hcp Mg and grey Sn.", "r²SCAN puts grey tin, the reference for Sn, about 0.1 eV per atom too far below white tin, the metal (against the real difference in Mehl et al., arXiv:2010.07168). So a metal's formation energy can be about 0.1 eV too high for each Sn atom, as our fit to measured intermetallics also finds, with a wide scatter. That changes its energy above the hull only where elemental Sn is a competing phase."], "structure": {"cell": {"a": 4.476, "c": 17.97}, "sites": [["Mg", "2a", 0, 0, 0], ["Mg", "4e", 0, 0, 0.2479], ["Mg", "8g", 0, 0.5, 0.1243], ["Sn", "2b", 0, 0, 0.5]], "relaxed_in": "r²SCAN", "before_relaxation": {"source": "a calculated one from the Alexandria database", "space_group": "I4/mmm", "cell": {"a": 4.489, "c": 18.177}, "sites": [["Mg", "2a", 0, 0, 0], ["Mg", "4e", 0, 0, 0.248], ["Mg", "8g", 0, 0.5, 0.1238], ["Sn", "2b", 0, 0, 0.5]]}}, "values": {"formation_energy_eV_per_atom": -0.056, "energy_above_hull_meV_per_atom": 42, "cohesive_energy_eV_per_atom": 1.96, "band_gap_eV": 0.0, "states_at_fermi_level_per_eV_per_atom": 0.37, "unenhanced_sommerfeld_coefficient_mJ_per_K2_per_mol_of_atoms": 0.87, "density_g_per_cm3": 2.66, "volume_Å3_per_atom": 22.5, "magnetic_order": "none", "formation_energy_with_spin_orbit_eV_per_atom": -0.056, "band_gap_with_spin_orbit_eV": 0.0, "states_at_fermi_level_with_spin_orbit_per_eV_per_atom": 0.37, "dimensions_of_bonding": 3, "is_polar": false, "nearest_neighbours_Å": {"Mg–Mg": 3.15, "Mg–Sn": 3.16}, "neighbours": {"Mg1": "8 Mg at 3.16 Å and 4 Sn at 3.16 Å [cuboctahedron]", "Mg2": "12 Mg (4 at 3.15, 4 at 3.17 and 4 at 3.21 Å) [cuboctahedron]", "Mg3": "10 Mg (2 at 3.15, 6 at 3.16 and 2 at 3.21 Å) and 2 Sn at 3.16 Å [cuboctahedron]", "Sn": "12 Mg at 3.16 Å [cuboctahedron]"}, "lowest_mixture_of_other_formulas": [{"formula": "Mg", "share_of_atoms": 0.625}, {"formula": "Mg2Sn", "space_group": "Fm-3m", "share_of_atoms": 0.375, "formation_energy_eV_per_atom": -0.26, "structure_is_from": "the Materials Project"}], "energy_above_that_mixture_meV_per_atom": 42}, "notes_on_the_results": {"notes": ["Another structure of this formula, one from the Materials Project in space group P-6m2, lies 12 meV per atom above the crystal.", "The relaxed crystal is itself among the listed phases, one from Alexandria.", "No moments survive from a start with parallel spins."]}, "run_times": {"relaxation_and_ground_state": ["The learned potential PET-MAD, first guess at the structure, which DFT may not use (8 atoms): 16 s on 4 vCPUs (AMD EPYC).", "r²SCAN single point, 4 runs (8 atoms): from 7 s (243 k-points, light settings) to 11 s (243 k-points, spin-polarised, light settings) on 4 vCPUs (AMD EPYC), summing to 38 s.", "r²SCAN relaxation (8 atoms, 243 k-points, 5 steps): 15 s on 4 vCPUs (AMD EPYC).", "r²SCAN relaxation (8 atoms, 512 k-points, 5 steps): 8 s on 16 vCPUs (AMD EPYC).", "r²SCAN single point with band energies (8 atoms, 243 k-points, bands at 127 k-points): 10 s on 4 vCPUs (AMD EPYC).", "r²SCAN single point with density of states (8 atoms, 147 k-points, 1,176-point k-mesh for the density of states): 13 s on 4 vCPUs (AMD EPYC).", "r²SCAN+SOC single point with density of states (8 atoms, 147 k-points, 1,176-point k-mesh for the density of states): 11 s on 16 vCPUs (AMD EPYC).", "Together these used 11 vCPU-minutes."]}}